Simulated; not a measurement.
{"formula": "Cd3P2", "space_group": "P4_2/nmc", "property": "the gap and the moments in a hybrid functional", "method": {"name": "a hybrid functional, starting from the crystal as relaxed in r²SCAN", "program": "dft", "settings": {"hybrid": "r2SCAN0"}, "run_in": "r²SCAN0", "as_run": ["The DFT code calculated the crystal as relaxed in r²SCAN, with no atom moved, in r²SCAN0, which has 25% exact exchange at every range, with the rest of exchange and correlation from r²SCAN."], "in_general": "Bands and any moments are made self-consistent in the hybrid from the ground state's magnetic order, with atoms held and without spin–orbit coupling. The less a crystal screens, the more exact exchange it needs. In our tests against 125 nonmagnetic solids' measured gaps, HSE06 was mostly nearer where PBE0 gave under 5 eV, which averaged 0.5 too wide. PBE0 was nearer above. Beyond 6.5 eV both fell short. The DFT code gives the levels and the moments, and our own scripts find the band edges among them.", "caveats": ["This is the tetragonal Cd₃P₂, of the Zn₃P₂ type. It has also been described as cubic."]}, "notes": ["The DFT code calculated the crystal as relaxed in r²SCAN, with no atom moved, in r²SCAN0, which has 25% exact exchange at every range, with the rest of exchange and correlation from r²SCAN."], "structure": {"origin_choice": 2, "cell": {"a": 8.788, "c": 12.341}, "sites": [["Cd", "8g", 0.25, 0.0398, 0.1325], ["Cd", "8g", 0.25, 0.5068, 0.3998], ["Cd", "8g", 0.25, 0.5355, 0.8511], ["P", "4c", 0.75, 0.25, 0.0073], ["P", "4d", 0.25, 0.25, 0.4906], ["P", "8f", 0.0075, 0.9925, 0.25]], "relaxed_in": "r²SCAN", "starting_structure": "a calculated one from the Materials Project"}, "values": {"band_gap_by_r²SCAN0_in_eV": 1.52}, "notes_on_the_results": {"notes": ["Band gap (r²SCAN0): 1.52 eV, direct, at Γ. r²SCAN's own gap is 0.38 eV, and direct."]}, "run_times": {"this_calculation": ["r²SCAN0 single point (40 atoms, 8 k-points): 25 s on 32 vCPUs (AMD EPYC).", "r²SCAN0 single point with band energies (40 atoms, 8 k-points, bands at 2 k-points): 43 s on 32 vCPUs (AMD EPYC).", "Together these used 36 vCPU-minutes."]}}